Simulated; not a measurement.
{"formula": "Ba3MgAu", "space_group": "C2/m", "property": "Bader charges", "method": {"name": "r²SCAN, with Bader's analysis of the density", "program": "our DFT code", "known_error": "In our tests on over 100 crystals, our DFT code's and VASP's mean charges of an element differed by 0.01 e in the median, and by about 0.3 e at most, in perchlorates, where our DFT code's match a calculation with all the electrons."}, "notes": ["Sites are numbered by element in the order of the structure's list, and are given only where an element's atoms differ by 0.05 e or more.", "A Bader charge is not an oxidation state: in a salt it's usually smaller, and in an alloy it also counts how the atoms share the space.", "Our own script averages the atoms' charges, and gives any maximum of the density on a bond between two like atoms of a non-metal or metalloid to those atoms.", "Electrons between the atoms, as in an electride, count as an atom's unless the density has a maximum there.", "The values leave out spin–orbit coupling.", "The remaining notes are on the crystal's structure and ground state.", "r²SCAN can give a metal moments that are too large, or that the real one lacks, and can choose the wrong order."], "caution": "The crystal's structure or ground state is in some doubt; see the notes after the results.", "values": {"mean_charges_e": {"Ba": 0.85, "Mg": -1.14, "Au": -1.4}, "charges_of_unlike_sites_e": {"Ba1": 0.72, "Ba2": 0.83, "Ba3": 1.0}, "mean_basin_volumes_Å3": {"Ba": 42.1, "Mg": 57.1, "Au": 41.5}}, "structure": {"cell": {"a": 18.257, "b": 5.046, "c": 11.838, "beta": 124.38}, "sites": [["Ba", "4i", 0.0907, 0, 0.4443], ["Ba", "4i", 0.3334, 0, 0.1904], ["Ba", "4i", 0.3602, 0, 0.7804], ["Mg", "4i", 0.0638, 0, 0.9393], ["Au", "4i", 0.269, 0, 0.4251]], "relaxed_in": "r²SCAN", "starting_structure": "a calculated one from the Alexandria database"}, "ground_state": {"method": "r²SCAN", "program": "our DFT code", "energy_above_hull_meV_per_atom": 67, "magnetic_order": "ferromagnetic", "kind_of_order_is_decided_in_this_method": false}, "notes_on_the_results": {"notes": ["The remaining notes are on the crystal's structure and ground state.", "The magnetic order is undecided, since a rougher run with opposed spins, which are slight within the atomic spheres, ended near or below parallel spins and wasn't followed up."]}, "run_times": {"this_property": ["Our DFT code, r²SCAN single point with Bader charges (10 atoms, 225 k-points, spin-polarised): 11 min on 16 vCPUs (Intel Xeon)."]}}